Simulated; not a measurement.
{"formula": "WO2(SeO3)", "space_group": "Cc", "property": "piezoelectric response", "method": {"name": "r²SCAN, from the Berry phases and stresses of strained cells, the Born charges and the vibrations at Γ, at 0 K", "program": "dft", "known_error": "In our tests of r²SCAN on three crystals like wurtzite, d₃₃ was 2 to 20% from the measured one, and a soft crystal's coefficients, or those whose electrons' and atoms' parts largely cancel, can be much further off."}, "notes": ["The coefficients are the independent ones of one domain, in Voigt's notation, with x along a and y in the plane of a and b. e is for a held strain, and d for a free crystal. Both change sign in the inverted crystal.", "The values leave out spin–orbit coupling.", "The remaining notes are on the crystal's structure and ground state.", "The gap in r²SCAN is typically 20 to 30% too narrow, by our tests."], "structure": {"cell": {"a": 8.623, "b": 6.612, "c": 7.29, "beta": 110}, "sites": [["W", "4a", 0, 0.0064, 0], ["Se", "4a", 0.0294, 0.4428, 0.2886], ["O", "4a", 0.0097, 0.2861, 0.087], ["O", "4a", 0.2076, 0.0254, 0.577], ["O", "4a", 0.229, 0.4341, 0.4119], ["O", "4a", 0.4479, 0.2241, 0.9196], ["O", "4a", 0.4664, 0.4268, 0.2411]], "relaxed_in": "r²SCAN", "starting_structure": "a calculated one from the Alexandria database"}, "values": {"largest_longitudinal_e_C_per_m2": 5.41, "largest_longitudinal_d_pC_per_N": 25.1, "largest_shear_d_pC_per_N": 47.2, "size_of_hydrostatic_d_pC_per_N": 22.9, "largest_longitudinal_g_mV_m_per_N": 199, "largest_thickness_coupling_k2_percent": 34.1, "largest_shear_thickness_coupling_k2_percent": 30.9, "largest_clamped_film_e31f_C_per_m2": 1.59, "largest_harvesting_figure_GPa": 14.4, "e_C_per_m2": {"e11": 1.38, "e12": 0.37, "e13": 1.5, "e15": 0.17, "e24": 0.11, "e26": 0.39, "e31": 0.3, "e32": -0.62, "e33": -4.16, "e35": 2.52}, "d_pC_per_N": {"d11": 18.3, "d12": -0.2, "d13": 3.1, "d15": 1.6, "d24": 9.4, "d26": 23.9, "d31": 12.1, "d32": -4.3, "d33": -16.4, "d35": 36.4}, "elastic_constants_GPa": {"C11": 66.3, "C12": 19.3, "C13": 49.7, "C22": 67.7, "C23": 13.7, "C33": 210, "C44": 43.3, "C55": 48.9, "C66": 21.2, "C15": 10.9, "C25": -9.2, "C35": -34.4, "C46": -12.6}}, "ground_state": {"method": "r²SCAN", "program": "dft", "energy_above_hull_meV_per_atom": 45, "magnetic_order": "none"}, "notes_on_the_results": {"notes": ["The longitudinal e is largest in size along c, which is (x, y, z) = (−0.34, 0.00, 0.94), at −5.41 C/m². Of that, +0.09 comes from the electrons with the atoms held, and −5.50 from the atoms' shifts.", "A plate's most nearly longitudinal thickness vibration has a coupling k² of up to 34.1%, with the plate's normal along (x, y, z) = (0.94, 0.00, 0.35). Along it, the static permittivity with the cell held is 8.2, and the stiffness against stretching is 93 GPa. A shear thickness vibration's k² is up to 30.9%, with the normal along (x, y, z) = (0.58, 0.00, 0.81). Its motion is along (x, y, z) = (0.92, 0.00, −0.39), with an e of 2.48 C/m² in size and a stiffness at zero field of 54.2 GPa. The static permittivity along that normal is 28.7.", "In a film that its substrate holds in the plane, the transverse coefficient e₃₁,f, which is the charge on its faces for a stretch in the plane, is up to 1.59 C/m² in size, with the film's normal along (x, y, z) = (0.34, 0.80, 0.50). With that normal, e₃₁,f is −1.59 C/m² for a stretch along (x, y, z) = (−0.33, −0.40, 0.85), against +0.09 for one across that. Of the −1.59, +0.14 comes from the electrons with the atoms held, and −1.73 from the atoms' shifts. The harvesting figure e₃₁,f²/ε is up to 14.4 GPa, with the normal along (x, y, z) = (0.63, 0.63, 0.44), where e₃₁,f is 1.47 C/m² in size and the film's relative permittivity is 16.9.", "In size, the largest longitudinal d is 25.1 pC/N, along (x, y, z) = (−0.42, 0.00, 0.91). The largest voltage coefficient g of a plate with electrodes on its faces, which is d over the free crystal's permittivity, both along its normal, is 199 mV m/N, along (x, y, z) = (0.95, 0.00, 0.30). The largest shear coefficient of any cut is 47.2 pC/N in size, with the field along (x, y, z) = (0.34, 0.00, 0.94), and the shear in a plane that contains the field. The hydrostatic coefficient, which is the polarisation that an equal pressure on all sides gives, is 22.9 pC/N in size."]}, "run_times": {"this_property": ["r²SCAN DFPT Γ-point phonons, permittivity and Born charges with their ground state (14 atoms, 75 k-points, further k-points of its own for the field's response): 30 s on 16 vCPUs (AMD EPYC).", "r²SCAN single point with Berry-phase polarisation, 9 runs (14 atoms, 100 k-points): 12 to 44 s each on 4 vCPUs, summing to 3.5 min.", "Together these used 22 vCPU-minutes."]}}